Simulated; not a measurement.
{"formula": "Zr2Ge", "space_group": "Pnma", "property": "orbital make-up of the electronic states", "method": {"name": "r²SCAN, with Löwdin's projections of the states", "program": "our DFT code", "known_error": "In our tests on 61 crystals, our DFT code and VASP agreed within 0.05 eV on a centre and 1 point on a share nine times in ten, but another choice of orbitals often changes a share by 10 to 60% of itself, and typically moves a centre by 0.1 eV, or by 0.3 for an early metal's d and 0.7 for a metal's p."}, "notes": ["Our DFT code projects the states on free atoms' orbitals, made orthogonal by Löwdin's method, and our own script averages over energy, so counts and shares are approximate.", "A shell's centre is the mean energy of the middle 80% of its filled states, over all its element's atoms, and its marks are the means around their 10% and 90% points. Its count includes its share of the bonds, so a formally empty shell has one too.", "Energies are from the Fermi level, and states are counted down to −17 eV. A shell may have gaps between its marks, so its centre is a mean and needn't be a level. Weight in a distant band can pull a mark far out, and the centre too.", "Densities of states are of both spins, and are converged to about 5%, except beside narrow peaks and in dips. Those at the Fermi level are averaged over about 0.1 eV, so beside a steep edge they take in its tail.", "The rest of the states lies in shells that aren't named, such as most elements' outer s, or in no orbital, as between the atoms. Most metals' empty p shells aren't projected on, so their neighbours' counts and shares take in part of that weight."], "caution": "The crystal's structure or ground state is in some doubt; see the notes after the results.", "structure": {"cell": {"a": 7.226, "b": 3.862, "c": 8.785}, "sites": [["Zr", "4c", 0.0428, 0.25, 0.1643], ["Zr", "4c", 0.1342, 0.25, 0.5622], ["Ge", "4c", 0.2444, 0.25, 0.8614]], "relaxed_in": "r²SCAN", "starting_structure": "a calculated one from the Alexandria database"}, "values": {"filled_shells": {"Zr 4d": {"electrons_per_atom": 3.1, "centre_eV": -1.55, "lower_mark_eV": -4.8, "upper_mark_eV": -0.3}, "Ge 4s": {"electrons_per_atom": 1.3, "centre_eV": -8.74, "lower_mark_eV": -9.3, "upper_mark_eV": -7.1}, "Ge 4p": {"electrons_per_atom": 3.1, "centre_eV": -2.64, "lower_mark_eV": -4.1, "upper_mark_eV": -1.1}}, "states_at_the_fermi_level_per_eV_per_atom": 0.69, "mean_states_per_eV_per_atom_in_ranges_from_the_fermi_level": {"−1.5 to 0 eV": 0.92, "−0.3 to 0 eV": 0.8, "0 to 0.3 eV": 0.58, "0 to 1.5 eV": 0.53}, "shares_at_the_fermi_level_percent": {"Zr 4d": 86, "Ge 4p": 7, "Ge 4s": 1, "the rest": 6}, "states_at_the_fermi_level_per_eV_per_atom_of_its_element": {"Zr 4d": 0.89, "Ge 4s": 0.012, "Ge 4p": 0.15}}, "ground_state": {"method": "r²SCAN", "program": "our DFT code", "energy_above_hull_meV_per_atom": 89, "magnetic_order": "ferromagnetic", "kind_of_order_is_decided_in_this_method": false}, "notes_on_the_results": {"notes": ["Within 1.5 eV of the Fermi level the density of states, per eV and atom and averaged over about 0.1 eV, is highest (1.53) at −0.70 eV. It stays above half of that from −1.13 to −0.12 eV. Within 1.5 eV of the Fermi level it is lowest (0.21) at −1.45 eV.", "The remaining notes are on the crystal's structure and ground state.", "The crystal lies 89 meV per atom above another structure of this formula, one built by analogy with a form of Hf₂Ge, in space group I4/mcm.", "The magnetic order is undecided, since the lowest states are too close to rank with confidence. DFT often gives a metal weak moments that the real one lacks, so this one's may not be real."]}, "run_times": {"this_property": ["Our DFT code, r²SCAN single point with density of states (12 atoms, 180 k-points, 1,224-point k-mesh for the density of states, spin-polarised): 88 s on 16 vCPUs (Intel Xeon)."]}}